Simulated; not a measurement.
{"formula": "HfSiO4", "space_group": "I4_1/a", "property": "surface energy and band edges", "of": {"face": "(1 1 0)", "termination": "2 O, with HfSi at 0.31 Å beneath it as cut"}, "method": {"name": "r²SCAN on a slab, with HSE06 for the band edges that are marked so", "program": "dft", "known_error": "In our tests on ten faces, ionisation energies were on average 0.4 eV off in HSE06 and 0.8 in r²SCAN, and up to 1.1 and 1.7 too low (MgO), and seven faces' affinities 0.3 and 0.4 eV off on average, and up to 0.9 and 1.2; the surface energy is untested."}, "notes": ["The band edges are the crystal's own, and leave out the face's states in the gap.", "The cut breaks 11.5 Hf–O (2.13 to 2.26 Å) and 5.7 Si–O (1.65 Å) bonds per nm², for the two new faces together.", "The slab is bare and stoichiometric. A learned potential (PET-OMat) chose its cut and starting positions, from which r²SCAN relaxed it, with its middle held. A reconstruction may have been missed.", "The values leave out spin–orbit coupling.", "The remaining notes are on the crystal's structure and ground state.", "The gap in r²SCAN is typically 20 to 30% too narrow, by our tests."], "structure": {"origin_choice": 2, "cell": {"a": 4.72, "c": 10.461}, "sites": [["Hf", "4a", 0, 0.25, 0.125], ["Si", "4b", 0, 0.25, 0.625], ["O", "16f", 0.1577, 0.0103, 0.2975]], "relaxed_in": "r²SCAN", "starting_structure": "a calculated one from the Alexandria database", "slab": {"atoms": 72, "thickness_A": 20.0, "surface_cell": {"a": 6.2, "b": 6.2, "gamma": 114.9}}}, "values": {"surface_energy_J_per_m2": 1.62, "ionisation_energy_eV": 7.88, "electron_affinity_eV": 2.42, "ionisation_energy_hse06_eV": 8.72, "electron_affinity_hse06_eV": 1.99, "gap_at_face_eV": 4.48, "filled_surface_states_above_valence_top_eV": 0.98, "tensile_surface_stress_averaged_over_directions_N_per_m": -0.6, "outer_atoms_move_out_from_slab_middle_A": {"O": {"least": -0.08, "greatest": 0.19}}}, "ground_state": {"method": "r²SCAN", "program": "dft", "energy_above_hull_meV_per_atom": 71, "magnetic_order": "none"}, "notes_on_the_results": {"notes": ["Relaxing forms new Si–O bonds of 1.76 Å in place of severed ones.", "The remaining notes are on the crystal's structure and ground state.", "The crystal lies 71 meV per atom above another structure of this formula, a measured one (COD 9000852) in space group I4_1/amd."]}, "run_times": {"this_property": ["The learned potential PET-OMat, first guess at the structure, which DFT may not use (12 atoms): 8 s on 4 vCPUs (AMD EPYC).", "The learned potential PET-OMat, screening and relaxations of candidate slabs, 3 runs (at most 128 atoms): from 2.4 min (1 face) to 8.8 min (12 faces) on 16 vCPUs (AMD EPYC), summing to 15 min.", "r²SCAN relaxation in a fixed cell, 8 runs (cell with vacuum): from 14 s (24 atoms, 16 k-points, 4 steps) to 68 s (36 atoms, 12 k-points, 6 steps) on 16 vCPUs (Intel Xeon), summing to 4.3 min.", "r²SCAN single point, 8 runs: from 6 s (12 atoms, 5×5×5 k-mesh) to 20 s (24 atoms, 25 k-points, cell with vacuum) on 4 vCPUs (Intel Xeon), summing to 1.8 min.", "r²SCAN single point, 7 runs (cell with vacuum): from 14 s (36 atoms, 25 k-points) to 1.9 min (72 atoms, 16 k-points) on 16 vCPUs (Intel Xeon), summing to 4.8 min.", "r²SCAN single point with band energies, 4 runs (cell with vacuum): from 40 s to 2.8 min (both of those: 60 atoms, 20 k-points, bands at 29 k-points) on 16 vCPUs (Intel Xeon), summing to 5.8 min.", "r²SCAN single point with band energies, 2 runs (12 atoms, bands at 1 k-point): 4 s (4×4×4 k-mesh) and 4 s (75 k-points) on 4 vCPUs (Intel Xeon).", "HSE06 single point with band energies (12 atoms, 4×4×4 k-mesh, bands at 3 k-points): 15 s on 16 vCPUs (AMD EPYC).", "HSE06 single point, 4 runs (cell with vacuum): from 20 s (24 atoms, 9 k-points) to 45 s (48 atoms, 4 k-points) on 16 vCPUs (Intel Xeon), summing to 2.1 min.", "Together these used 8.8 vCPU-hours.", "These runs were for 4 cuts of its faces together."]}}